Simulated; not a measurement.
{"film": "Ru", "face": "Ru(0001)", "precursor": "Ru(dmpd)2", "co_reactants": ["CH3CH(CH3)OH"], "abbreviations": {"dmpd": "2,4-dimethylpentadienyl, C7H11", "Hdmpd": "2,4-dimethyl-1,3-pentadiene, C7H12"}, "about": "A calculated cycle of thermal atomic layer deposition (ALD), in growth on one face of the film itself, so it says nothing of nucleation on another material. Its values are calculated, and use a measurement only where they say so. The precursor and the process may never have been tried, and volatility wasn't calculated. * marks an adsorbed species, (g) a gas and (s) a solid. Formulas show which atoms are joined, and no multiple bonds.", "caveat": "In rev-vdW-DF2's tests of this slab with Cl, CO and an adatom, a finer k-mesh than the energies' moved an energy of adsorption by up to 0.01 eV (0.5%), a wider cell (where the site was the same) by 0.01 eV (0.6%), and more held layers by 0.07 eV (3.3%), where the percentages are of those energies' mean size.", "series": ["Thermal ALD on Ru(0001) with CH3CH(CH3)OH, in which the metal's precursor changes", "Thermal ALD on Ru(0001) from Ru(dmpd)2, in which the co-reactant changes", "Thermal ALD from Ru(dmpd)2 and CH3CH(CH3)OH, in which the film or its face changes"], "conditions": "Ru(dmpd)2 at 10 Pa for 2 s, then CH3CH(CH3)OH at 100 Pa for 10 s, each followed by 5 s in vacuum.", "method": {"slab": "The slab was cut from the crystal at rev-vdW-DF2's lattice (a = 2.711, c = 4.276 Å), and is 6.4 Å thick, with its lowest 50% of atoms held.", "dft": "Plane-wave PAW DFT in our DFT code. Each adsorbed fragment and each step was calculated alone on a slab about 11 to 14 Å wide. Learned potentials proposed poses and paths, and rev-vdW-DF2 gave the structures and the adsorbates' harmonic vibrations. r²SCAN+rVV10, optB88-vdW and RPBE are single points on those. optB88-vdW is close kin to rev-vdW-DF2, so their agreement shows little. RPBE has no dispersion, and can leave a molecule unbound on those structures, which acts as a false barrier to its landing, so its kinetics means little for bulky precursors.", "network": "The steps were listed by rule: the loss of each ligand, the scissions of small fragments, chosen transfers of H and of ligands, and the ways to volatile products. A step outside that list may be faster. A metal complex or silane that any of our cycles doses is taken only in the pose in which it lands, even where a step makes it on the face. Some have a form that is lower by 0.2 to about 2 eV, so such a step can be far too slow. A larger ligand breaks down only by the one or two routes that a rough search with the learned potential PET-MAD found easiest, and takes H in one order. That choice matters: for one Ru precursor, adding other cycles' carbon fragments cut the growth 7 to 600 times, and the precursor's own deposition thousands of times.", "rates": "Harmonic transition-state theory, on the adsorbates' own modes less a saddle's lowest, with those under 50 cm⁻¹ raised to that, and ideal gases with their full entropy. There's no tunnelling, and equivalent paths count once. Diffusion and a molecule's landing in its adsorbed state are assumed to have no barrier. An atom joins or leaves a solid, with no barrier, as a bare adatom. On a flat face a lone one usually lies well above the solid, so the last ligand may leave more easily at a real step or island. A metal atom can also do so with one of the face's O, as at a kink, and in a further run with one halogen. Either can give etching, which may or may not be real. Where DFT's layers of a compound film's own elements, or of Al or Zn, gather into islands, atoms also pass straight between those and the solids, which can speed etching as well as growth, though a step's values are a lone adatom's. Other atoms first have to leave theirs.", "simulation": "Our own mean-field rate equations, with 15 sites a nm² and nothing fitted to measurements, ran from the clean face for up to 100 cycles. Residues can go on building up for thousands, so even a growth that isn't marked as still changing may later fall, or stop. By-products never return, one with a metal, Si or B but no C or H leaves no faster than its vapour pressure in that functional allows (where it isn't also a reactant, and the calculated solids and 100 Pa of O2 can make it up; RPBE's is often many powers of ten above the others', and can give false etching), and the face keeps its structure. In a cycle, residues stay on top and block the face, and a solid that their chemical potentials favour is only noted. The precursor was also run by itself, on the steps that all its cycles on this face share, and once more with its metal's carbides, nitrides, oxides and phosphides free to grow and one atomic layer of the film within reach. Any carbon of its own can also become graphite, with no barrier, in a third such run, and in no other. In those three its own O, and its N except on a nitride, are crowded as its other fragments are. No other solid has a surface of its own, so the model can miss the growth of an oxide that ends a real window. The cycles ended sooner only where they repeated exactly, or were very slow to integrate. Any others are marked as still changing if their deposit varied by over 5% plus 0.005 atoms a nm² in the last 30, unless they swing. A swing's mean can depend on the time steps. Bare foreign adatoms that are under 1e-20 a site name no solid, unless the face also holds islands of them, or bare carbon chains.", "crowding": "A fragment's binding weakens as in DFT's layers of it, or of one with the same two or more atoms other than H, and steeply beyond the densest, which a small cell can make too sharp for a large ligand. Any other, and NH3, is raised by the layer's spreading pressure times its van der Waals footprint, and if it's volatile by at most its binding. Any attraction in DFT's layers is left out, unless single atoms gather into islands. A gas with a calculated vapour pressure counts as volatile above 1e-4 Pa, a sharp switch that can itself start or stop the growth. Only this cycle's own layers lend their curves, so another cycle on this face may crowd the same fragment differently. A molecule that may lie on top of the layer takes almost no room, so one that evaporates slowly can pile up past a layer. A metal complex's saddle is raised as its reactants are, and any other by the mean of its two sides. There are no hydrogen bonds between unlike species, so NH3 and H2O are hindered too much. In 5678 of our rev-vdW-DF2 calculations of a fragment or a saddle in a layer of another, made after this rule was chosen, the mean rise was 0.52 eV, and 0.80 eV by this rule, whose mean error was 0.50 eV (77% of the rises' mean size). 40% of those layers were of O, CO, Cl or F, and 75% on pure metals. A full layer can jam, since a step's products need their whole size in it, which can give a false lack of growth. Growth can be very sensitive to those sizes: making one residue 7% smaller cut one cycle's a hundredfold, and giving fragments that differ only in H their own sizes, in place of one, moved some onsets by over 200 K, in several functionals alike. The model also assumes that H crowds only H, that bare metal atoms crowd only each other, that a co-reactant's own O, N, halogen, Si, B, Al or Zn species crowd only each other (but for O beside a halide or oxide precursor), and that all the rest crowd each other. In DFT's layers those groups do crowd each other. The assumption stands in for a real layer's defects and for reactions on top of it, so the groups' amounts can add up to more than a real face holds. One further run has a single group. Where a layer was calculated in two cells, and its lone fragment binds more strongly in the wider one than in the narrower, that gain is left out, as is any smaller repulsion."}, "checks_against_measurements": ["This model missed our pass mark against published processes (70% of each outcome right, and temperatures within 50 K, better than guessing their median and 75% in order). So did an earlier version, whose cases guided its changes. It ran at its own doses, on flat faces, and is fitted to no case, but wasn't built blind to any. Growth counted, self-limited or not, at any temperature that the paper tried, unless one foreign solid stayed favoured. The figures are rev-vdW-DF2's. Its new cases are too few for a pass. Of 6 processes that grew the metal, it grew it in 3, but all of those are just old cases with one more dose. In 6 that grew an oxide or a nitride, it grew no metal, but nothing else either. For 7 precursors, its temperatures of decomposition were a mean 219 K from the published ones (42% of the absolute temperature; +162 K with its sign), or 120 K (23%; +40 K) if their carbon can become graphite, against 85 K for guessing their median. Many of the published ones are only upper bounds, and one is disputed. On the old cases, which are no test of the changes, it grew the metal in 19 of the 24 that did (RPBE in 4, and rev-vdW-DF2 in 2 if every adsorbate crowds every other), and wrongly in 3 of the 11 that didn't. It was off by 78 K (16%; +58 K) in 18 lowest reported temperatures of growth, against 47 K for guessing, and by 267 K (50%; +255 K) in 8 of decomposition, or 126 K (24%; +37 K) with graphite, against 86 K. Temperatures outside 50 to 650 °C count as those ends, and without graphite 9 of the 15 precursors didn't decompose below 650 °C. Most of the processes that grew the metal burn the ligands of Ru, Rh or Ir, and none confirms the model's growth from a chloride, or of a silicide or an aluminide.", "Against the tabulated enthalpies of 26 whole reactions of 12 precursors (halides, carbonyls and RuO₄), for each molecule of precursor, the mean absolute error was 1.57 eV (47% of the mean size) in rev-vdW-DF2, 1.59 (47%) in r²SCAN+rVV10, 1.94 (57%) in optB88-vdW and 1.76 (52%) in RPBE. Every one was too far uphill in every method, so the methods' spread doesn't show this error. VASP repeated three of them in all but RPBE, and was a further 0.05 to 0.36 eV uphill (2% to 13% of the error). In rev-vdW-DF2, 93 differences between them of over 0.3 eV (5.1 on average) were 15% off, and 95% had the right sign. So rev-vdW-DF2 missed our pass mark (0.5 eV and 15%). For 3 that burn two precursors' ligands, the mean absolute error was 5.53 eV (8.9% of the mean size) in rev-vdW-DF2, 4.46 (7.1%) in r²SCAN+rVV10, 5.67 (9.1%) in optB88-vdW and 4.88 (7.8%) in RPBE. So rev-vdW-DF2 missed our pass mark (the same).", "Against 15 barriers of small molecules on Ru, Rh, Ir and NiAl, derived from measurements (three are those of functionals that match molecular beams, one of them RPBE), the mean absolute error was 0.41 eV (46% of the mean size) in rev-vdW-DF2, 0.50 (55%) in r²SCAN+rVV10, 0.35 (39%) in optB88-vdW and 0.16 (18%) in RPBE. On average rev-vdW-DF2 put the 7 from the gas 0.56 eV (77%) too low, the 5 splittings on the surface 0.29 eV (31%) too low and the 3 recombinations 0.28 eV (22%) too high. In rev-vdW-DF2, 29 differences between them of over 0.2 eV (0.87 on average) were 58% off, and 86% had the right sign. So rev-vdW-DF2 missed our pass mark (0.2 eV and 25%, with differences under 50% off and 85% right in sign). RPBE met it. Trends between faces are barely tested. No measured case had a halogen, a precursor or a large ligand, or was on Mo or a silicide.", "Against 9 binding energies of H, O and small molecules on Ru, Rh and Ir, derived from measurements, the mean absolute error was 0.33 eV (29% of the mean size) in rev-vdW-DF2, 0.49 (43%) in r²SCAN+rVV10, 0.33 (29%) in optB88-vdW and 0.29 (25%) in RPBE. In rev-vdW-DF2, all of them were too strong. RPBE's error is mostly that of NH₃ and two alkanes, which it binds too weakly or not at all. In rev-vdW-DF2, 7 differences between them of over 0.2 eV (0.61 on average) were 25% off, and 100% had the right sign. So rev-vdW-DF2 missed our pass mark (0.2 eV and 25%, with differences under 50% off and 85% right in sign). Trends between faces are barely tested. No measured case had a halogen, a precursor or a large ligand, or was on Mo or a compound."], "this_network": {"fragments": 73, "steps": {"with a saddle": 96, "with no saddle on their lowest proposed path": 3, "with an estimated top": 2}, "layers": 11}, "how_steps_are_given": "Each functional's list is the reaction energy and the barrier (electronic, in eV), and log10 of the rate constant per second at 200, 300 and 400 °C. All are for the bare face, and count from reactants that lie apart, so crowding changes them. A rate is the constant times each reactant's coverage, and a landing's is for one site at its dose's pressure. The bonds and the prefactor are rev-vdW-DF2's, and the prefactor goes with the electronic barrier at 300 °C. The lists of fastest steps rank only scissions, chosen transfers and desorption, and not additions or most other reverse steps, which may be faster.", "cycle": {"simulation": "rev-vdW-DF2's at 400 °C", "outcome": "no growth of Ru, with solid C favoured", "route": "A closed route for one unit of film, which doesn't run at any useful rate. It's pieced together from the commonest steps in any of that simulation's cycles, with a preference for taking up a co-reactant and for ordinary by-products.", "net": {"reaction": "Ru(dmpd)2(g) + 3 CH3CH(CH3)OH(g) → Ru(s) + 3 CH3C(CH3)O(g) + 7 C2H4(g)", "electronic energy, and free energy at 200, 300 and 400 °C with each gas at 1 bar, in eV": {"rev-vdW-DF2": [4.65, -1.08, -2.14, -3.19], "r²SCAN+rVV10": [5.26, -0.47, -1.53, -2.58], "optB88-vdW": [4.33, -1.4, -2.46, -3.51], "RPBE": [2.51, -3.22, -4.28, -5.33]}, "agreement": "The functionals agree on the sign at 300 °C, where they differ by up to 2.75 eV, or 106% of its mean size.", "by_other_methods": {"about": "Enthalpy at 298 K, partly from measurement. The gases and the solid's free atoms are in each method, in Gaussians, with rev-vdW-DF2's vibrations. The atoms condense by their elements' measured enthalpies of sublimation (CRC Handbook, 2000), and a compound forms from its elements in rev-vdW-DF2. It has no spin–orbit coupling, whose lowering of a heavy atom would put deposition further downhill. No rate or simulation uses it. Against the tabulated enthalpies of 12 reductions of gaseous halides and oxides by H₂, the mean absolute error was 0.46 eV (20% of the mean size) in ωB97M-V, 0.55 (23%) in ωB97M(2) and 0.35 (15%) in CCSD(T). So ωB97M-V missed our pass mark (0.5 eV and 15%). On the 26 reactions by which the slabs' methods were checked, the mean absolute error was 0.72 eV (21% of the mean size) in ωB97M-V, 0.85 (25%) in ωB97M(2) and 0.32 (9.4%) in CCSD(T). On the 3 that burn ligands, the mean absolute error was 1.68 eV (2.7% of the mean size) in ωB97M-V, 1.68 (2.7%) in ωB97M(2) and 0.32 (2.1%) in CCSD(T) (on the 1 that gave a value). No scored case had Rh or Ir.", "enthalpy_at_25_°C_eV": {"CCSD(T)": 4.15, "ωB97M-V": 3.69, "ωB97M(2)": 4.68}}}, "doses": [{"dose": "Ru(dmpd)2", "sum": "Ru(dmpd)2(g) + 6 CHC* → Ru(s) + 7 C2H4(g) + 6 C2*", "steps": [{"step": "Ru(dmpd)2(g) → Ru(dmpd)2*", "rev-vdW-DF2": [-1.45, 0.0, 3.7, 3.6, 3.6], "r²SCAN+rVV10": [-1.95, 0.0, 3.7, 3.6, 3.6], "optB88-vdW": [-1.42, 0.0, 3.7, 3.6, 3.6], "RPBE": [0.96, 0.96, -10.4, -8.7, -7.5]}, {"step": "Ru(dmpd)2* → Ru(CH3C(CH)CHC(CH2)CH3)(dmpd)* + H*", "rev-vdW-DF2": [-3.03, 0.23, 12.1, 12.3, 12.5], "r²SCAN+rVV10": [-3.22, 0.25, 11.9, 12.1, 12.3], "optB88-vdW": [-2.74, 0.29, 11.5, 11.8, 12.0], "RPBE": [-1.81, 0.35, 10.8, 11.2, 11.6], "bonds_at_the_saddle": "C–H 1.54 Å", "log10_prefactor": 14.3}, {"step": "Ru(CH3C(CH)CHC(CH2)CH3)(dmpd)* → Ru(dmpd)* + CH3C(CH)CHC(CH2)CH3*", "rev-vdW-DF2": [-0.43, 0.51, 8.1, 9.1, 9.9], "r²SCAN+rVV10": [-0.57, 0.46, 8.6, 9.5, 10.2], "optB88-vdW": [-0.37, 0.45, 8.7, 9.7, 10.3], "RPBE": [-0.68, 0.3, 10.3, 11.0, 11.4], "bonds_at_the_saddle": "Ru–C 2.62 Å", "log10_prefactor": 13.6}, {"step": "Ru(dmpd)* → Ru(CH3C(CH)CHC(CH2)CH3)* + H*", "rev-vdW-DF2": [-0.36, 0.4, 10.2, 10.7, 11.1], "r²SCAN+rVV10": [-0.34, 0.42, 10.0, 10.6, 11.0], "optB88-vdW": [-0.3, 0.48, 9.3, 10.0, 10.5], "RPBE": [-0.18, 0.68, 7.2, 8.3, 9.0], "bonds_at_the_saddle": "C–H 1.57 Å", "log10_prefactor": 14.2}, {"step": "Ru(CH3C(CH)CHC(CH2)CH3)* → Ru* + CH3C(CH)CHC(CH2)CH3*", "rev-vdW-DF2": [-0.43, 0.49, 7.2, 8.1, 8.7], "r²SCAN+rVV10": [-0.49, 0.53, 6.8, 7.7, 8.4], "optB88-vdW": [-0.3, 0.52, 6.9, 7.8, 8.5], "RPBE": [-0.19, 0.71, 4.9, 6.1, 7.1], "bonds_at_the_saddle": "Ru–C 3.18 Å", "log10_prefactor": 12.4}, {"step": "CH3C(CH)CHC(CH2)CH3* → CH3C(C)CHC(CH2)CH3* + H*", "times": "2", "rev-vdW-DF2": [-0.42, 0.18, 12.1, 12.3, 12.5], "r²SCAN+rVV10": [-0.47, 0.18, 12.1, 12.4, 12.5], "optB88-vdW": [-0.4, 0.21, 11.8, 12.1, 12.3], "RPBE": [-0.41, 0.2, 11.9, 12.2, 12.4], "bonds_at_the_saddle": "C–H 1.56 Å", "log10_prefactor": 13.9}, {"step": "CH3C(C)CHC(CH2)CH3* → CH3C(C)CHC(CH)CH3* + H*", "times": "2", "rev-vdW-DF2": [-0.51, 0.31, 10.9, 11.3, 11.6], "r²SCAN+rVV10": [-0.6, 0.26, 11.5, 11.8, 12.0], "optB88-vdW": [-0.42, 0.4, 10.0, 10.6, 11.0], "RPBE": [-0.48, 0.34, 10.6, 11.1, 11.4], "bonds_at_the_saddle": "C–H 1.48 Å", "log10_prefactor": 14.0}, {"step": "CH3C(C)CHC(CH)CH3* → CH3C(C)CHC(C)CH3* + H*", "times": "2", "rev-vdW-DF2": [-0.4, 0.16, 12.3, 12.5, 12.6], "r²SCAN+rVV10": [-0.44, 0.16, 12.4, 12.6, 12.7], "optB88-vdW": [-0.39, 0.19, 12.1, 12.3, 12.5], "RPBE": [-0.4, 0.17, 12.2, 12.4, 12.6], "bonds_at_the_saddle": "C–H 1.56 Å", "log10_prefactor": 13.9}, {"step": "CH3C(C)CHC(C)CH3* → CH3C(C)CH* + CH3CC*", "times": "2", "rev-vdW-DF2": [0.49, 1.47, -1.6, 1.1, 2.9], "r²SCAN+rVV10": [0.43, 1.51, -2.0, 0.7, 2.6], "optB88-vdW": [0.57, 1.55, -2.4, 0.4, 2.4], "RPBE": [0.4, 1.47, -1.5, 1.1, 2.9], "bonds_at_the_saddle": "C–C 2.09 Å", "log10_prefactor": 14.0}, {"step": "CH3C(C)CH* → CH3C(C)C* + H*", "times": "2", "rev-vdW-DF2": [0.07, 0.63, 7.6, 8.6, 9.3], "r²SCAN+rVV10": [0.05, 0.65, 7.5, 8.5, 9.2], "optB88-vdW": [0.16, 0.71, 6.8, 7.9, 8.7], "RPBE": [0.14, 0.7, 6.9, 8.0, 8.7], "bonds_at_the_saddle": "C–H 1.66 Å", "log10_prefactor": 14.2}, {"step": "CH3C(C)C* → CH3CC* + C*", "times": "2", "rev-vdW-DF2": [-0.26, 0.82, 5.0, 6.5, 7.6], "r²SCAN+rVV10": [-0.4, 0.82, 5.1, 6.6, 7.6], "optB88-vdW": [-0.23, 0.82, 5.0, 6.5, 7.6], "RPBE": [-0.21, 0.84, 4.9, 6.4, 7.5], "bonds_at_the_saddle": "C–C 2.05 Å", "log10_prefactor": 13.8}, {"step": "CH3CC* → CH3C* + C*", "times": "4", "rev-vdW-DF2": [-0.33, 0.95, 3.1, 4.8, 6.0], "r²SCAN+rVV10": [-0.43, 0.98, 2.9, 4.6, 5.9], "optB88-vdW": [-0.35, 0.95, 3.2, 4.9, 6.1], "RPBE": [-0.28, 0.96, 3.0, 4.7, 5.9], "bonds_at_the_saddle": "C–C 2.07 Å", "log10_prefactor": 13.2}, {"step": "CH3C* → CH2C* + H*", "times": "4", "rev-vdW-DF2": [-0.1, 0.47, 8.3, 8.9, 9.4], "r²SCAN+rVV10": [-0.18, 0.42, 8.8, 9.3, 9.8], "optB88-vdW": [-0.01, 0.56, 7.3, 8.1, 8.7], "RPBE": [0.08, 0.64, 6.5, 7.5, 8.2], "bonds_at_the_saddle": "C–H 1.61 Å", "log10_prefactor": 13.1}, {"step": "CHC* → C2* + H*", "times": "3", "rev-vdW-DF2": [0.48, 1.31, 0.7, 2.9, 4.5], "r²SCAN+rVV10": [0.42, 1.31, 0.7, 2.9, 4.5], "optB88-vdW": [0.52, 1.35, 0.3, 2.6, 4.2], "RPBE": [0.55, 1.37, 0.0, 2.4, 4.0], "bonds_at_the_saddle": "C–H 1.60 Å", "log10_prefactor": 14.4}, {"step": "CHC* + H* → CH2C*", "times": "3", "rev-vdW-DF2": [0.1, 0.9, 3.8, 5.4, 6.6], "r²SCAN+rVV10": [0.18, 0.94, 3.3, 5.1, 6.3], "optB88-vdW": [-0.03, 0.91, 3.7, 5.4, 6.6], "RPBE": [-0.05, 0.89, 3.9, 5.6, 6.8], "bonds_at_the_saddle": "C–H 1.48 Å", "log10_prefactor": 13.4}, {"step": "CH2C* + H* → CH2CH*", "times": "7", "rev-vdW-DF2": [0.52, 0.62, 6.5, 7.7, 8.5], "r²SCAN+rVV10": [0.57, 0.66, 6.1, 7.3, 8.2], "optB88-vdW": [0.5, 0.62, 6.5, 7.7, 8.5], "RPBE": [0.49, 0.6, 6.7, 7.8, 8.6], "bonds_at_the_saddle": "C–H 1.52 Å", "log10_prefactor": 13.1}, {"step": "CH2CH* + H* → C2H4*", "times": "7", "rev-vdW-DF2": [0.31, 6.7, 7.9, 8.7], "r²SCAN+rVV10": [0.35, 0.62, 6.4, 7.6, 8.4], "optB88-vdW": [0.27, 6.7, 7.9, 8.7], "RPBE": [0.28, 0.58, 6.8, 8.0, 8.7], "bonds_at_the_saddle": "C–H 1.57 Å", "log10_prefactor": 13.1}, {"step": "C2H4* → C2H4(g)", "times": "7", "rev-vdW-DF2": [1.45, 1.45, 1.4, 4.1, 6.0], "r²SCAN+rVV10": [1.72, 1.72, -1.5, 1.7, 3.9], "optB88-vdW": [1.28, 1.28, 3.3, 5.6, 7.3], "RPBE": [0.53, 0.53, 11.2, 12.2, 12.9], "log10_prefactor": 16.9}, {"step": "2 C* → C2*", "times": "3", "rev-vdW-DF2": [0.74, 1.89, -6.7, -3.2, -0.8], "r²SCAN+rVV10": [0.87, 2.03, -8.3, -4.5, -1.8], "optB88-vdW": [0.73, 1.89, -6.8, -3.3, -0.8], "RPBE": [0.68, 1.84, -6.2, -2.8, -0.4], "bonds_at_the_saddle": "C–C 2.03 Å", "log10_prefactor": 13.4}, {"step": "Ru* → Ru(s)", "reaction_energy_eV": {"rev-vdW-DF2": -1.34, "r²SCAN+rVV10": -1.37, "optB88-vdW": -1.26, "RPBE": -1.24}}]}, {"dose": "CH3CH(CH3)OH", "sum": "3 CH3CH(CH3)OH(g) + 6 C2* → 3 CH3C(CH3)O(g) + 6 CHC*", "steps": [{"step": "CH3CH(CH3)OH(g) → CH3CH(CH3)OH*", "times": "3", "rev-vdW-DF2": [-0.91, 0.0, 5.0, 5.0, 4.9], "r²SCAN+rVV10": [-1.1, 0.0, 5.0, 5.0, 4.9], "optB88-vdW": [-0.97, 0.0, 5.0, 5.0, 4.9], "RPBE": [-0.02, 0.0, 1.2, 1.4, 1.5]}, {"step": "CH3CH(CH3)OH* → CH3CH(CH3)O* + H*", "times": "3", "rev-vdW-DF2": [-0.79, 0.7, 7.7, 8.6, 9.2], "r²SCAN+rVV10": [-0.89, 0.75, 7.1, 8.1, 8.8], "optB88-vdW": [-0.75, 0.75, 7.1, 8.1, 8.8], "RPBE": [-0.51, 0.87, 5.8, 7.1, 7.9], "bonds_at_the_saddle": "O–H 1.43 Å", "log10_prefactor": 14.7}, {"step": "CH3CH(CH3)O* → CH3C(CH3)O* + H*", "times": "3", "rev-vdW-DF2": [0.11, 0.77, 6.4, 7.6, 8.4], "r²SCAN+rVV10": [0.09, 0.79, 6.2, 7.4, 8.3], "optB88-vdW": [0.22, 0.86, 5.4, 6.8, 7.7], "RPBE": [0.39, 0.96, 4.4, 5.9, 7.0], "bonds_at_the_saddle": "C–H 1.60 Å", "log10_prefactor": 14.3}, {"step": "CH3C(CH3)O* → CH3C(CH3)O(g)", "times": "3", "rev-vdW-DF2": [1.09, 1.09, 7.0, 8.9, 10.3], "r²SCAN+rVV10": [1.31, 1.31, 4.6, 7.0, 8.6], "optB88-vdW": [1.08, 1.08, 7.1, 9.0, 10.3], "RPBE": [-0.22, 0.0, 13.0, 13.1, 13.1], "log10_prefactor": 18.5}, {"step": "C2* + H* → CHC*", "times": "6", "rev-vdW-DF2": [-0.48, 0.82, 4.7, 6.3, 7.4], "r²SCAN+rVV10": [-0.42, 0.89, 4.1, 5.7, 6.9], "optB88-vdW": [-0.52, 0.83, 4.7, 6.3, 7.3], "RPBE": [-0.55, 0.82, 4.8, 6.3, 7.4], "bonds_at_the_saddle": "C–H 1.60 Å", "log10_prefactor": 13.5}]}]}, "competing_reactions": {"fastest_steps_of_each_reactant_and_ligand": {"Ru(dmpd)2*": [{"step": "Ru(dmpd)2* → Ru(CH3C(CH)CHC(CH2)CH3)(dmpd)* + H*", "values": "as above"}, {"step": "Ru(dmpd)2* → Ru(dmpd)* + dmpd*", "note": "Its top isn't a converged saddle, but is held where a learned potential's was.", "rev-vdW-DF2": [-3.02, 0.3, 9.8, 10.3, 10.5], "r²SCAN+rVV10": [-3.33, 0.32, 9.7, 10.1, 10.4], "optB88-vdW": [-2.71, 0.31, 9.7, 10.1, 10.4], "RPBE": [-2.06, 0.36, 9.2, 9.7, 10.1], "log10_prefactor": 12.9}, {"step": "Ru(dmpd)2* + H* → Ru(dmpd)* + Hdmpd*", "note": "Its top isn't a converged saddle, but is held where a learned potential's was.", "rev-vdW-DF2": [-2.46, 6.2, 7.2, 7.9], "r²SCAN+rVV10": [-2.69, 0.62, 5.9, 6.9, 7.7], "optB88-vdW": [-2.31, 0.61, 6.0, 7.1, 7.8], "RPBE": [-1.69, 0.66, 5.4, 6.6, 7.4], "log10_prefactor": 12.4}, {"step": "Ru(dmpd)2* → Ru(dmpd)2(g)", "rev-vdW-DF2": [1.45, 1.45, 1.4, 4.2, 6.2], "r²SCAN+rVV10": [1.95, 1.95, -3.9, -0.2, 2.4], "optB88-vdW": [1.42, 1.42, 1.8, 4.5, 6.4], "RPBE": [-0.96, 0.0, 13.0, 13.1, 13.1], "log10_prefactor": 17.0}], "CH3CH(CH3)OH*": [{"step": "CH3CH(CH3)OH* → CH3CH(CH3)OH(g)", "rev-vdW-DF2": [0.91, 0.91, 7.3, 8.9, 9.9], "r²SCAN+rVV10": [1.1, 1.1, 5.3, 7.2, 8.5], "optB88-vdW": [0.97, 0.97, 6.7, 8.4, 9.5], "RPBE": [0.02, 0.02, 13.0, 13.1, 13.1], "log10_prefactor": 16.9}, {"step": "CH3CH(CH3)OH* → CH3CH(CH3)O* + H*", "values": "as above"}, {"step": "CH3CH(CH3)OH* → CH3CH(CH2)OH* + H*", "rev-vdW-DF2": [-0.24, 0.6, 7.2, 8.1, 8.7], "r²SCAN+rVV10": [-0.37, 0.57, 7.5, 8.3, 8.9], "optB88-vdW": [-0.09, 0.71, 6.0, 7.1, 7.9], "RPBE": [0.12, 0.86, 4.4, 5.7, 6.7], "bonds_at_the_saddle": "C–H 1.52 Å", "log10_prefactor": 13.3}], "dmpd*": [{"step": "dmpd* → CH3C(CH)CHC(CH2)CH3* + H*", "rev-vdW-DF2": [-0.44, 0.32, 10.8, 11.2, 11.5], "r²SCAN+rVV10": [-0.46, 0.3, 11.1, 11.5, 11.7], "optB88-vdW": [-0.41, 0.39, 10.1, 10.6, 11.0], "RPBE": [-0.43, 0.35, 10.5, 11.0, 11.3], "bonds_at_the_saddle": "C–H 1.56 Å", "log10_prefactor": 14.1}]}, "the_precursor_alone": {"about": "One dose and purge of the precursor on the clean face at 400 °C, in rev-vdW-DF2's simulation.", "gases_given_off_less_taken_up_per_nm2": {"H2(g)": 9.4, "Ru(dmpd)2(g)": -1.1, "C2H2(g)": 0.33}, "left_on_each_nm2": {"C2*": 4.6, "CH3C(C)C*": 0.98, "CHC*": 0.29, "CH*": 0.24}, "one_of_its_routes": "Ru(dmpd)2(g) → Ru(s) + 2 CH3C(C)C* + 8 H2(g) + 3 C2*", "steps": [{"step": "Ru(dmpd)2(g) → Ru(dmpd)2*", "values": "as above"}, {"step": "Ru(dmpd)2* → Ru(CH3C(CH)CHC(CH2)CH3)(dmpd)* + H*", "values": "as above"}, {"step": "Ru(CH3C(CH)CHC(CH2)CH3)(dmpd)* → Ru(dmpd)* + CH3C(CH)CHC(CH2)CH3*", "values": "as above"}, {"step": "Ru(dmpd)* → Ru(CH3C(CH)CHC(CH2)CH3)* + H*", "values": "as above"}, {"step": "Ru(CH3C(CH)CHC(CH2)CH3)* → Ru* + CH3C(CH)CHC(CH2)CH3*", "values": "as above"}, {"step": "CH3C(CH)CHC(CH2)CH3* → CH3C(C)CHC(CH2)CH3* + H*", "times": "2", "values": "as above"}, {"step": "CH3C(C)CHC(CH2)CH3* → CH3C(C)CHC(CH)CH3* + H*", "times": "2", "values": "as above"}, {"step": "CH3C(C)CHC(CH)CH3* → CH3C(C)CHC(C)CH3* + H*", "times": "2", "values": "as above"}, {"step": "CH3C(C)CHC(C)CH3* → CH3C(C)CH* + CH3CC*", "times": "2", "values": "as above"}, {"step": "CH3C(C)CH* → CH3C(C)C* + H*", "times": "2", "values": "as above"}, {"step": "CH3CC* → CH3C* + C*", "times": "2", "values": "as above"}, {"step": "CH3C* → CH2C* + H*", "times": "2", "values": "as above"}, {"step": "CH2C* → CHC* + H*", "times": "2", "rev-vdW-DF2": [-0.1, 0.81, 6.2, 7.5, 8.4], "r²SCAN+rVV10": [-0.18, 0.77, 6.6, 7.8, 8.7], "optB88-vdW": [0.03, 0.94, 4.8, 6.3, 7.4], "RPBE": [0.05, 0.93, 4.9, 6.4, 7.4], "bonds_at_the_saddle": "C–H 1.48 Å", "log10_prefactor": 14.6}, {"step": "Ru* → Ru(s)", "values": "as above"}, {"step": "CHC* → C2* + H*", "times": "3", "values": "as above"}, {"step": "C* + H* → CH*", "rev-vdW-DF2": [-0.05, 0.79, 4.9, 6.4, 7.5], "r²SCAN+rVV10": [0.04, 0.86, 4.2, 5.8, 7.0], "optB88-vdW": [-0.11, 0.79, 5.0, 6.4, 7.5], "RPBE": [-0.12, 0.78, 5.1, 6.6, 7.6], "bonds_at_the_saddle": "C–H 1.62 Å", "log10_prefactor": 13.4}, {"step": "CH* + C* → CHC*", "rev-vdW-DF2": [0.3, 1.35, -1.4, 1.1, 2.9], "r²SCAN+rVV10": [0.41, 1.48, -2.8, 0.0, 1.9], "optB88-vdW": [0.32, 1.36, -1.5, 1.1, 2.8], "RPBE": [0.26, 1.31, -0.9, 1.5, 3.2], "bonds_at_the_saddle": "C–C 2.12 Å", "log10_prefactor": 13.0}, {"step": "2 H* → H2*, with no saddle by assumption", "times": "8", "note": "Many starts of H2* fell apart as they relaxed on the learned potential PET-MAD, so the simulation lets it split and rejoin with no saddle, beside any path that has one. DFT didn't test that.", "reaction_energy_eV": {"rev-vdW-DF2": 0.71, "r²SCAN+rVV10": 0.77, "optB88-vdW": 0.67, "RPBE": 0.66}}, {"step": "H2* → H2(g)", "times": "8", "rev-vdW-DF2": [0.52, 0.52, 9.1, 9.9, 10.5], "r²SCAN+rVV10": [0.69, 0.69, 7.3, 8.5, 9.3], "optB88-vdW": [0.44, 0.44, 9.9, 10.6, 11.1], "RPBE": [0.28, 0.28, 11.6, 12.0, 12.3], "log10_prefactor": 14.5}]}, "by_thermodynamics": {"about": "Each reactant's most favourable overall reaction by itself or with the film, whatever its rate, among the calculated solids and this network's gases, by rev-vdW-DF2's free energy at 300 °C.", "Ru(dmpd)2": {"reaction": "Ru(dmpd)2(g) → Ru(s) + 17/2 C(s) + 11/2 CH4(g)", "electronic energy, and free energy at 200, 300 and 400 °C with each gas at 1 bar, in eV": {"rev-vdW-DF2": [-5.66, -8.75, -9.32, -9.88], "r²SCAN+rVV10": [-5.77, -8.85, -9.43, -9.98], "optB88-vdW": [-5.76, -8.85, -9.42, -9.97], "RPBE": [-5.35, -8.43, -9.01, -9.56]}, "agreement": "The functionals agree on the sign at 300 °C, where they differ by up to 0.42 eV, or 5% of its mean size."}, "CH3CH(CH3)OH": {"reaction": "CH3CH(CH3)OH(g) → 1/2 C(s) + 1/2 CO2(g) + 2 CH4(g)", "electronic energy, and free energy at 200, 300 and 400 °C with each gas at 1 bar, in eV": {"rev-vdW-DF2": [-0.65, -1.7, -1.89, -2.07], "r²SCAN+rVV10": [-0.63, -1.68, -1.87, -2.05], "optB88-vdW": [-0.7, -1.75, -1.94, -2.12], "RPBE": [-0.94, -1.99, -2.18, -2.36]}, "agreement": "The functionals agree on the sign at 300 °C, where they differ by up to 0.31 eV, or 16% of its mean size."}}, "decomposition_in_the_gas": {"method": "Single points in Gaussian bases in our DFT code, on PBE0-D3(BJ) structures, for the single steps that a search with the learned potential OrbMol-v2 found likeliest. Saddles have transition-state theory's rates, and bonds that break without one a ceiling, from rejoining at every collision. The rates are for 10 Pa of the vapour in 100 Pa of N2, and are forward ones alone, so less is lost where the products rejoin. Surfaces, chains and routes of several steps aren't counted, and can be far faster. Against 5 measured rates of silanes' and aluminium alkyls' eliminations at high pressure, the rates were off by a mean factor of 18.1 in ωB97M-V, 19.8 in PBE0-D3(BJ) and 86.0 in r²SCAN-D4. As free-energy barriers, in ωB97M-V, 8 differences between them of over 0.2 eV (0.68 on average) were 29% off, and 100% had the right sign. So ωB97M-V missed our pass mark (tenfold, with differences under 50% off and 85% right in sign). No transition metal's rate was checked, nor the slowing at low pressure. These rates aren't in the simulation.", "Ru(dmpd)2": {"fastest_at_400_°C": "Ru(dmpd)2 → Ru(CH3C(CH2)CHC(CH2)CH2) + Hdmpd", "log10 of a ceiling on the calculated channels' forward rate per second at 200, 300 and 400 °C": {"ωB97M-V": [-21.6, -14.0, -8.7], "PBE0-D3(BJ)": [-21.3, -13.8, -8.5], "r²SCAN-D4": [-21.9, -14.2, -8.9], "ωB97M(2)": [-26.0, -18.2, -12.5], "CCSD(T)": [-24.2, -16.2, -10.5]}}, "CH3CH(CH3)OH": {"fastest_at_400_°C": "CH3CH(CH3)OH → CH3CHCH2 + H2O", "log10 of the calculated channels' forward rate per second at 200, 300 and 400 °C": {"ωB97M-V": [-16.1, -10.9, -7.3], "PBE0-D3(BJ)": [-15.7, -10.5, -6.9], "r²SCAN-D4": [-14.0, -9.2, -5.6], "ωB97M(2)": [-16.6, -11.3, -7.6], "CCSD(T)": [-16.9, -11.6, -7.8]}}}}, "simulated_growth": {"about": "Simulated every 25 °C. Growth is the metal's atoms a nm² in the last cycle, and counts from 0.15. It's unlimited, as in chemical vapour deposition, if it's over 30 or if a dose of the precursor by itself still deposits over a quarter as much after 200 to 1,900 s of it, on the shared steps, which lack any traps or routes that this cycle's add. That deposit may then still be changing, by tenfold or more. What one reactant deposits otherwise is named at about that share, and etching is a net loss of the metal. Such rates assume an endless supply of gas. Self-limited growth needn't be saturated, since the cycle may clear the residues that stop a reactant by itself. A window is where growth is self-limited, the metal's share of the deposit is within 9 at.% of the film's, the precursor doesn't go on depositing with its residues, and no foreign solid is named. One is named only if it's favoured at the end of every dose (in unlimited growth, of the precursor's), among the elements and the incomplete set of compounds, nearly all binary, that were calculated. The face also has to hold over one atom a nm² of each of its foreign elements, even if only in whole ligands, so a solid may be favoured within a window too. Of several, the one that gains most for each of its atoms is named, though another may be more stable. All four functionals put every checked deposition from a halide, a carbonyl or RuO4 too far uphill, by about half of its enthalpy's mean size, so a lack of growth, or etching, may be false even where they agree.", "doubt": "The precursor's carbon has no sink in the model's main runs, so any that stays shuts the face, and limits the growth by assumption. A lack of deposition by the precursor alone, or a window's upper end, is therefore no sign that it's stable. In the other limit, if its carbon can also become graphite with no barrier, which may be too easy, the precursor alone first goes on depositing at 200 °C in rev-vdW-DF2. Only bare C atoms and chains become graphite, so any other fragments can jam the face, and delay that by over 100 K.", "rev-vdW-DF2": {"outcomes": {"50 to 650 °C": "no growth of Ru, with solid C favoured"}, "°C": [100, 150, 200, 250, 300, 350, 400], "Ru in a cycle": [0, 0, 0, 0, 0, 0, 0], "Ru from the precursor alone, with no sink for its carbon": [0, 0, 0, 0, 0, 0, 0], "Ru from the precursor alone, if its residues can form solids, and its carbon graphite, with no barrier": [0, 0, 1.3, 1.7, 190, 1700, 8800], "C left in broken ligands by its first dose": [18, 18, 17, 17, 17, 16, 14], "at_400_°C_where_the_cycles_give_no_growth": {"left_on_each_nm2": {"C2*": 6.4, "C*": 0.058}, "most_limiting_step": "Ru(dmpd)2* → Ru(CH3C(CH)CHC(CH2)CH3)(dmpd)* + H*, in the dose and purge of Ru(dmpd)2. Its barrier on the bare face is 0.23 eV. Made ten times faster both ways, it raises the growth a few cycles later from 3.1e-07 to 3e-06, the most of 31 tried that pile up no residue. Over the last 20 of 200 more cycles the mean growth is 2.1e-05 with that haste, and 3e-06 without."}}, "r²SCAN+rVV10": {"outcomes": {"50 to 650 °C": "no growth of Ru, with solid C favoured"}, "°C": [100, 150, 200, 250, 300, 350, 400], "Ru in a cycle": [0, 0, 0, 0, 0, 0, 0], "Ru from the precursor alone, with no sink for its carbon": [0, 0, 0, 0, 0, 0, 0], "Ru from the precursor alone, if its residues can form solids, and its carbon graphite, with no barrier": [0, 0, 0, 1.4, 1.8, 120, 2100], "C left in broken ligands by its first dose": [18, 18, 17, 17, 17, 17, 16], "at_400_°C_where_the_cycles_give_no_growth": {"left_on_each_nm2": {"C2*": 6.4}, "most_limiting_step": "Ru(dmpd)2* → Ru(CH3C(CH)CHC(CH2)CH3)(dmpd)* + H*, in the dose and purge of Ru(dmpd)2. Its barrier on the bare face is 0.25 eV. Made ten times faster both ways, it raises the growth a few cycles later from 2e-08 to 1.8e-07, the most of 31 tried that pile up no residue. Over the last 20 of 200 more cycles the mean growth is 1.4e-06 with that haste, and 1.6e-07 without."}}, "optB88-vdW": {"outcomes": {"50 to 650 °C": "no growth of Ru, with solid C favoured"}, "°C": [100, 150, 200, 250, 300, 350, 400], "Ru in a cycle": [0, 0, 0, 0, 0, 0, 0], "Ru from the precursor alone, with no sink for its carbon": [0, 0, 0, 0, 0, 0, 0], "Ru from the precursor alone, if its residues can form solids, and its carbon graphite, with no barrier": [0, 0, 1.1, 6.4, 69, 420, 2000], "C left in broken ligands by its first dose": [18, 18, 17, 17, 17, 15, 13], "at_400_°C_where_the_cycles_give_no_growth": {"left_on_each_nm2": {"C2*": 6.1, "C*": 0.1}, "most_limiting_step": "CH3CH(CH3)OH* → CH3CH(CH3)O* + H*, in the dose and purge of CH3CH(CH3)OH. Its barrier on the bare face is 0.75 eV. Made ten times faster both ways, it raises the growth a few cycles later from 0.00029 to 0.0013, the most of 16 tried that pile up no residue. Over the last 20 of 200 more cycles the mean growth is 0.002 with that haste, and 0.0003 without."}}, "RPBE": {"outcomes": {"50 to 625 °C": "no growth of Ru", "650 °C": "no growth of Ru, with solid C favoured"}, "°C": [100, 150, 200, 250, 300, 350, 400], "Ru in a cycle": [0, 0, 0, 0, 0, 0, 0], "Ru from the precursor alone, with no sink for its carbon": [0, 0, 0, 0, 0, 0, 0], "Ru from the precursor alone, if its residues can form solids, and its carbon graphite, with no barrier": [0, 0, 0, 0, 0, 0, 0], "C left in broken ligands by its first dose": [0, 0, 0, 0, 0, 0, 0], "at_400_°C_where_the_cycles_give_no_growth": {"left_on_each_nm2": {"C*": 0.055}, "most_limiting_step": "Ru(dmpd)2* → Ru(CH3C(CH)CHC(CH2)CH3)(dmpd)* + H*, in the dose and purge of Ru(dmpd)2. Its barrier on the bare face is 0.35 eV. Made ten times faster both ways, it raises the growth a few cycles later from 2.6e-08 to 2.1e-07, the most of 41 tried that pile up no residue. Over the last 20 of 200 more cycles the mean growth is 2e-07 with that haste, and 2.5e-08 without."}}, "rev-vdW-DF2, if every adsorbate crowds every other": {"50 to 650 °C": "no growth of Ru, with solid C favoured"}}, "one_simulated_cycle": {"about": "Cycle 100 of rev-vdW-DF2's simulation at 400 °C, on each nm². Only the largest amounts are given.", "doses": [{"dose": "Ru(dmpd)2", "gases_given_off_less_taken_up": {}, "left_after_its_purge": {"C2*": 6.4, "C*": 0.058}}, {"dose": "CH3CH(CH3)OH", "gases_given_off_less_taken_up": {}, "left_after_its_purge": {"C2*": 6.4, "C*": 0.058}}]}, "simulated_window_up_to_400_°C": {"rev-vdW-DF2": "none", "r²SCAN+rVV10": "none", "optB88-vdW": "none", "RPBE": "none", "agreement": "No functional has one.", "rev-vdW-DF2, if every adsorbate crowds every other": "none"}}